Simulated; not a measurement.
{"formula": "ThIrBC", "space_group": "P4/nmm", "property": "Bader charges", "method": {"name": "r²SCAN, with Bader's analysis of the density", "program": "our DFT code", "known_error": "In our tests on over 100 crystals, our DFT code's and VASP's mean charges of an element differed by 0.01 e in the median, and by about 0.3 e at most, in perchlorates, where our DFT code's match a calculation with all the electrons."}, "notes": ["A Bader charge is not an oxidation state: in a salt it's usually smaller, and in an alloy it also counts how the atoms share the space.", "Our own script averages the atoms' charges, and gives any maximum of the density on a bond between two like atoms of a non-metal or metalloid to those atoms.", "Electrons between the atoms, as in an electride, count as an atom's unless the density has a maximum there.", "The values leave out spin–orbit coupling."], "structure": {"origin_choice": 2, "cell": {"a": 3.869, "c": 7.696}, "sites": [["Th", "2c", 0.25, 0.25, 0.3283], ["Ir", "2a", 0.75, 0.25, 0], ["B", "2c", 0.25, 0.25, 0.8564], ["C", "2c", 0.25, 0.25, 0.65]], "relaxed_in": "r²SCAN", "starting_structure": "a calculated one from the Open Quantum Materials Database"}, "values": {"mean_charges_e": {"Th": 2.14, "Ir": -0.71, "B": 0.73, "C": -2.16}, "mean_basin_volumes_Å3": {"Th": 19.3, "Ir": 17.3, "B": 5.3, "C": 15.7}}, "ground_state": {"method": "r²SCAN", "program": "our DFT code", "energy_above_hull_meV_per_atom": 0, "magnetic_order": "none"}, "run_times": {"this_property": ["Our DFT code, r²SCAN single point with Bader charges (8 atoms, 810 k-points): 21 s on 4 vCPUs (Intel Xeon)."]}}